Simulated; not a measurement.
{"formula": "BaCuH3", "space_group": "Cmc2_1", "property": "spin–orbit splittings at the band edges", "method": {"name": "r²SCAN with spin–orbit coupling", "program": "dft", "known_error": "In our tests on 11 semiconductors with no atom heavier than tellurium, r²SCAN's split-off energies were typically 5% under the measured ones (in Carrier and Wei, arXiv:cond-mat/0403409), while its gaps are usually too narrow, and its spin splittings have had only one test against measurement (Sakano et al., arXiv:1205.3005)."}, "notes": ["The bands, and so the gap, were made self-consistent with spin–orbit coupling, with no atom moved.", "Coordinates of k are in the reciprocal axes of the conventional cell.", "The remaining notes are on the crystal's structure and ground state.", "The gap in r²SCAN is typically 20 to 30% too narrow, by our tests."], "structure": {"cell": {"a": 5.19, "b": 11.319, "c": 4.832}, "sites": [["Ba", "4a", 0, 0.1392, 0], ["Cu", "4a", 0, 0.4338, 0.0381], ["H", "4a", 0, 0.4374, 0.3861], ["H", "8b", 0.2457, 0.1466, 0.4922]], "relaxed_in": "r²SCAN", "starting_structure": "a guess, made by putting other elements into another crystal's structure, and relaxing or resizing it with learned potentials"}, "values": {"r²SCAN_gap_without_the_coupling_eV": 1.78, "r²SCAN_gap_with_the_coupling_eV": 1.78, "valence_top_at": "zone-boundary point k = (0, 1, 0)", "conduction_bottom_at": "zone-boundary point k = (0, 1, 0)", "valence_spin_splitting_meV": 0, "valence_spin_splitting_coefficient_α_eV_Å": 0.06, "conduction_spin_splitting_meV": 0, "conduction_spin_splitting_coefficient_α_eV_Å": "under 0.05"}, "ground_state": {"method": "r²SCAN", "program": "dft", "energy_above_hull_meV_per_atom": 0, "magnetic_order": "none"}, "notes_on_the_results": {"notes": ["Without the coupling, neither edge is a threefold level that lies clear of the other bands, so no split-off energy is given.", "Spins at the valence edge: the band's two branches lie within 1 meV of each other. Near the zone-boundary point k = (0, 1, 0) they part by 2αk, with a linear coefficient α of 0.06 eV Å along [1 0 0] and next to nothing across it. The spins keep mostly to one axis, along [0 1 0]. Their component along it makes up 99% of their squared length, with each direction of k weighted by its splitting squared. Rashba's pattern makes up 43% of the spins' squared length, with the same weights.", "Spins at the conduction edge: the band's two branches lie within 1 meV of each other. Near the zone-boundary point k = (0, 1, 0) they have no splitting that is linear in k, or one with a coefficient under 0.05 eV Å. The fit gives about 0.027, which is too small to be resolved here."]}, "run_times": {"this_property": ["r²SCAN+SOC single point with band energies (10 atoms, 64 k-points, with a search for the band edges over many further k-points): 17 s on 16 vCPUs (AMD EPYC)."]}}